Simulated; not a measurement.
{"formula": "IrCu2Zn", "space_group": "P4/mmm", "property": "relaxed structure and formation energy", "method": {"name": "r²SCAN", "program": "dft", "known_error": "On alloys and other crystals with few anions or none in our tests, it missed measured formation enthalpies by 0.05 eV per atom and volumes by 1.5% on average. Its competing phases and elements may have used any of our builds. Put on one zero, their energies agreed within 0.13 meV per atom in nine of ten, but about one magnetic run in fifty ended in another state."}, "notes": ["A learned potential took the relaxation's first steps, and DFT finished it. No distortion of lower symmetry was looked for, except any that an order of spins or orbitals brings, so the crystal may be unstable against one.", "The values with spin–orbit coupling rest on a further run, with no atom moved. All the others leave it out.", "The hull is built from a list of measured and predicted phases of these elements, in the same method. Most of those were relaxed by a learned potential and then loosely by DFT, which in a few left the potential's cell as it was.", "In our tests the cohesive energies of 22 transition metals missed by 0.4 eV per atom on average, and a compound carries its elements' errors in proportion.", "The states at the Fermi level are averaged over about 0.1 eV.", "The formation energy is relative to fcc Ir, fcc Cu and hcp Zn.", "Our list of phases has no other structure of this formula, so none was compared."], "values": {"formation_energy_eV_per_atom": -0.104, "energy_above_hull_meV_per_atom": 16, "cohesive_energy_eV_per_atom": 4.2, "band_gap_eV": 0.0, "states_at_fermi_level_per_eV_per_atom": 0.47, "unenhanced_sommerfeld_coefficient_mJ_per_K2_per_mol_of_atoms": 1.1, "density_g_per_cm3": 12.67, "volume_Å3_per_atom": 12.61, "magnetic_order": "none", "formation_energy_with_spin_orbit_eV_per_atom": -0.099, "band_gap_with_spin_orbit_eV": 0.0, "states_at_fermi_level_with_spin_orbit_per_eV_per_atom": 0.45, "dimensions_of_bonding": 3, "is_polar": false, "nearest_neighbours_Å": {"Cu–Cu": 2.59, "Ir–Zn": 2.59}, "neighbours": {"Ir": "4 Zn at 2.59 Å and 8 Cu at 2.63 Å [cuboctahedron]", "Cu": "4 Cu at 2.59 Å, 4 Ir at 2.63 Å and 4 Zn at 2.63 Å [cuboctahedron]", "Zn": "4 Ir at 2.59 Å and 8 Cu at 2.63 Å [cuboctahedron]"}, "shortest_distances_of_other_pairs_Å": {"Ir–Ir": 3.66, "Zn–Zn": 3.66}, "lowest_mixture_of_other_formulas": [{"formula": "IrZn", "space_group": "C2/m", "share_of_atoms": 0.5, "formation_energy_eV_per_atom": -0.24, "structure_is_from": "OQMD"}, {"formula": "Cu", "share_of_atoms": 0.5}], "energy_above_that_mixture_meV_per_atom": 16}, "structure": {"cell": {"a": 3.657, "c": 3.771}, "sites": [["Ir", "1a", 0, 0, 0], ["Cu", "2e", 0, 0.5, 0.5], ["Zn", "1c", 0.5, 0.5, 0]], "relaxed_in": "r²SCAN", "before_relaxation": {"source": "a calculated one from the Alexandria database", "space_group": "P4/mmm", "cell": {"a": 3.669, "c": 3.774}, "sites": [["Ir", "1a", 0, 0, 0], ["Cu", "2e", 0, 0.5, 0.5], ["Zn", "1c", 0.5, 0.5, 0]]}}, "notes_on_the_results": {"notes": ["The relaxed crystal is itself among the listed phases, one from Alexandria.", "No lower state came from starting with parallel or opposed spins."]}, "run_times": {"relaxation_and_ground_state": ["The learned potential PET-MAD, first guess at the structure, which DFT may not use (4 atoms): 19 s on 4 vCPUs (AMD EPYC).", "r²SCAN single point, 11 runs: from 5 s (4 atoms, 640 k-points, light settings) to 15 s (8 atoms, 320 k-points, spin-polarised, light settings) on 4 vCPUs (AMD EPYC), summing to 1.7 min.", "r²SCAN relaxation (4 atoms, 686 k-points, 6 steps): 10 s on 4 vCPUs (AMD EPYC).", "r²SCAN relaxation (4 atoms, 3,888 k-points, 4 steps): 11 s on 16 vCPUs (AMD EPYC).", "r²SCAN single point with band energies (4 atoms, 864 k-points, bands at 370 k-points): 11 s on 4 vCPUs (AMD EPYC).", "r²SCAN single point with density of states (4 atoms, 2,662 k-points): 18 s on 4 vCPUs (AMD EPYC).", "r²SCAN+SOC single point with density of states (4 atoms, 2,662 k-points): 17 s on 16 vCPUs (AMD EPYC).", "Together these used 18 vCPU-minutes."]}}